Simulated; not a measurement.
{"fragment": "cyclo[CCHCHCHCHCH]", "formula": "C6H5", "face": "tetragonal MoSi₂(112)", "about": "Part of a network of reactions for the thermal atomic layer deposition of MoSi2 on itself. The slab was cut from the crystal at rev-vdW-DF2's lattice (a = 3.215, c = 7.867 Å), and is 8.3 Å thick, with its lowest 57% of atoms held and Si outermost. In rev-vdW-DF2 it had the lowest surface energy of 19 endings of 9 low-index faces that aren't polar, each in its smallest cell, at chemical potentials midway between those of the film's equilibria with its two neighbouring solids. In rev-vdW-DF2's tests of this slab with Cl, CO and an adatom, a finer k-mesh than the energies' moved an energy of adsorption by up to 0.02 eV (1.8%), a wider cell (where the site was the same) by 0.03 eV (2.3%), and more held layers by 0.09 eV (7.4%), where the percentages are of those energies' mean size. Its outer atoms shift off their symmetric places, in patterns that lie within 0.02 eV a cell of one another. The film is taken to be this form of the crystal, though it may grow in another, or be amorphous.", "method": "Plane-wave PAW DFT. rev-vdW-DF2 made the structures and vibrations, from starts that learned potentials proposed, and r²SCAN+rVV10, optB88-vdW and RPBE are single points on those structures. optB88-vdW is close kin to rev-vdW-DF2, so their agreement shows little, and RPBE has no dispersion, so it binds large fragments too weakly. A star marks what is adsorbed. Each fragment is alone in its cell on a clean face, where a film that grows is crowded and rough. Energies are electronic, with no zero-point energy unless they say so. The slab is Mo24Si60, with its lowest 48 atoms held, in a cell of 1.24 nm² by 27.5 Å, with a dipole correction. Its k-mesh is 2×2 shifted for structures and 3×3 for energies, which are extrapolated from a Gaussian smearing of 0.2 eV. Each energy had a search for lower electronic states. rev-vdW-DF2's also tested for a magnet, and the other methods have spin only where it found one. Free molecules and solids were relaxed in rev-vdW-DF2 too, in cells and meshes of their own, and each method has one cutoff for them and the slab. Atoms count as bonded within 1.22 times the sum of their covalent radii plus 0.1 Å, and hollows of different stacking aren't told apart. Wavenumbers are with the slab held still, so by the reduced mass the stretch of a bond to one of its atoms is too low, by up to about half where that atom is much the lighter.", "search": "The learned potential PET-MAD relaxed 112 starts, which were made by docking it at random sites. It then tried 96 changes to the lowest. Another learned potential relaxed 144 more starts. DFT relaxed 5 of the proposed structures.", "known_errors": ["Against 9 binding energies of H, O and small molecules on Ru, Rh and Ir, derived from measurements, the mean absolute error was 0.33 eV (29% of the mean size) in rev-vdW-DF2, 0.49 (43%) in r²SCAN+rVV10, 0.33 (29%) in optB88-vdW and 0.29 (25%) in RPBE. In rev-vdW-DF2, all of them were too strong. RPBE's error is mostly that of NH₃ and two alkanes, which it binds too weakly or not at all. In rev-vdW-DF2, 7 differences between them of over 0.2 eV (0.61 on average) were 25% off, and 100% had the right sign. So rev-vdW-DF2 missed our pass mark (0.2 eV and 25%, with differences under 50% off and 85% right in sign). Trends between faces are barely tested. No measured case had a halogen, a precursor or a large ligand, or was on Mo or a compound.", "A random 75 early fragments were searched again, about three times as hard and from another seed. In rev-vdW-DF2 that found a state over 0.1 eV lower (3% of a mean formation energy) in 6 of them, by at most 0.8 eV. The larger ones among them had had about 50 to 65 starts on PET-MAD, where later ones have 112."], "formation_energy_eV": {"reaction": "6 CH4(g) → cyclo[CCHCHCHCHCH]* + 9.5 H2(g)", "rev-vdW-DF2": 5.7, "r²SCAN+rVV10": 6.53, "optB88-vdW": 5.55, "RPBE": 6.87, "range": "1.32 eV, 21% of their mean size (0.98 eV without RPBE)", "signs": "agree"}, "in_rev-vdW-DF2": {"bonded": "C to 1 Si", "bonds_to_the_slab_Å": {"C1–Si(s)": [1.89]}, "own_bonds_Å": {"C1–C2": 1.41, "C2–C4": 1.4, "C4–C6": 1.4, "C6–C8": 1.4, "C1–C10": 1.41, "C8–C10": 1.39}, "bader_charge_e": -0.68, "bader_charges_e": {"C1": -0.69, "C2": -0.02, "C4": -0.02, "C6": -0.02, "C8": -0.02, "C10": -0.02}, "work_function_eV": {"clean": 4.58, "with_it": 4.31}, "largest_move_of_a_slab_atom_Å": 0.16, "poses_and_their_eV_above_it_on_the_structures_mesh": [["C to 1 Si", 0.0], ["C to 1 Si", 0.02]], "structure_Å": "C1 0.00 0.00 2.04; C2 0.67 1.02 2.73; H3 1.21 1.79 2.17; C4 0.66 1.07 4.13; H5 1.18 1.87 4.65; C6 -0.03 0.10 4.85; H7 -0.04 0.13 5.94; C8 -0.70 -0.93 4.18; H9 -1.24 -1.69 4.74; C10 -0.69 -0.97 2.79; H11 -1.22 -1.77 2.27; Si(s) 0.04 -0.05 0.16"}, "run_times": ["a search for a fragment's poses with the learned potential PET-MAD (95 atoms): 1,182 s on 16 vCPUs (AMD EPYC).", "relaxations with a learned potential, and not DFT (95 atoms): 30 s on one shared H100.", "rev-vdW-DF2 relaxation of a slab, 6 runs (84 to 95 atoms): 23 to 401 s each on 16 vCPUs (AMD EPYC).", "rev-vdW-DF2 single point on a slab, with a search for lower electronic states, 3 runs (84 to 95 atoms): 18 to 402 s each on 16 vCPUs (AMD EPYC).", "r²SCAN+rVV10 single point on a slab, with a search for lower electronic states, 2 runs (84 to 95 atoms): 123 to 176 s each on 16 vCPUs (AMD EPYC).", "optB88-vdW single point on a slab, with a search for lower electronic states, 2 runs (84 to 95 atoms): 34 to 122 s each on 16 vCPUs (AMD EPYC).", "RPBE single point on a slab, with a search for lower electronic states, 2 runs (84 to 95 atoms): 23 to 52 s each on 16 vCPUs (AMD EPYC).", "rev-vdW-DF2 force constants of an adsorbate by finite differences in the DFT code, 2 runs (95 atoms): 611 to 624 s each on 16 vCPUs (AMD EPYC)."]}